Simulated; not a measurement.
{"material": "amorphous SiO₂/largely crystalline HfO₂ with an oxide layer of Tm", "family": "dipole layers between amorphous silica and largely crystalline hafnia", "design": {"dopant": "Tm", "codopant": null, "share": 50}, "added_cations_1e14_per_cm2": {"Tm": 7.26}, "method": "Learned potentials made this structure. NEP89 quenched the two films, and PET-MAD relaxed them, and then, with every mass set to 25 u, melted the middle of the stack at 5000 K, held it at 3200 K for 4.5 ps, cooled it to 1400 K in 9 ps and then to 100 K, and relaxed it. r²SCAN in our DFT code at 500 eV (PAW, Γ point, dipole correction) then relaxed it for up to 12 steps, towards 0.12 eV/Å. Atoms tagged 0 stayed where the potentials put them, and those tagged 2 moved as one body. The undoped stacks' and crystalline oxides' values were calculated beforehand in our DFT code, with the same PAW files. A threshold shift is the vacuum step of a blank, which is the same stack with a layer of HfO₂, less this stack's. The learned potential is poor for open 4f shells, so it melted Lu in place of Tm, and only the DFT relaxation tells the two apart. There Tm is trivalent, with its 4f electrons held in the core, so their levels are left out of the gap.", "check_against_measurements": "This method missed its check: for six elements, differences between mean shifts were 0.32 V off, where 0.25 was allowed and predicting no change gives 0.44. That supports a large change's direction, and not its size. The other quantities are unchecked. No measured shift was compared for Tm.", "limits": "There is no silicon channel, gate metal or fixed charge, and the layer was put at the interface by hand. The potentials have no explicit long-range electrostatics. PET-MAD's energies favour large dipoles more than r²SCAN's do, so it probably exaggerates differences between layers. The slab's free faces can set its gap. The melt's height is fixed by an assumed volume for each oxide, which the added thickness mostly repeats.", "note": "This is one small glass. Its step scatters from glass to glass by 0.6 to 1.2 V, depending on the layer, so only the mean of many is a prediction. A state's shares are as our DFT code divides it among the atoms, and another division would give other shares.", "caution": "Some of these results are doubtful; see the notes after them.", "zero_of_the_shifts": "The blank only adds HfO₂ to HfO₂, which should shift nothing, yet its vacuum step lies 0.26 ± 0.05 V from that of the stack with no layer, for an unknown cause. So the zero of these shifts is unsure by about that much, and those from the blank were mostly more negative than the measured ones.", "threshold_shift_of_all_cells_V": {"mean": -0.266, "standard_error": 0.083, "cells": 126, "mean_from_the_stack_with_no_layer": -0.01}, "r2SCAN": {"vacuum_step_hafnia_less_silica_eV": -0.756, "slab_gap_eV": 4.138, "highest_filled_state_shares": {"Si": 0.02, "O": 0.96, "Hf": 0.02, "Tm": 0.01}, "lowest_empty_state_shares": {"Si": 0.09, "O": 0.58, "Hf": 0.01, "Tm": 0.31}, "threshold_shift_V": -0.64, "largest_force_left_eV_per_angstrom": 0.102, "dopants": {"Tm": {"effective_coordination_number": 4.74, "oxygen_bond_angstrom": 2.18, "share_of_its_oxygens_on_Si": 0.72, "share_of_its_oxygens_on_Hf": 0.31}}, "Si_O_Si_bridges": 37, "oxygens_on_one_Si": 23, "O_O_bonds": 0}, "structure_from_the_learned_potentials": {"cell_angstrom": [10.5, 10.5, 29.0], "elements": "Si O O Si O O O O O O O O O O Si O O O O Si O Si O Si O O O Si O O Si O Si Si O O O O O Si O O Si Si Si Si Si O O O O O O Si Si O O O Si Si Si Si O O O O O O Si Si O O O O Hf O O Hf Hf O O Hf O O O O O Hf Hf O O Hf Hf O O Hf O O O O O Hf O O O Hf Hf Hf O O Hf O O O Hf O O O O O O O O Hf O Hf Hf Hf Hf O O O O O O O O Hf Hf Hf Hf O O O O Tm O O O O Tm Tm Tm O O Tm Tm O Tm O O Tm O O", "tags": "10011111001101001000000010101101100110010001010000011001001111001111100122122122222111111222112121112121222112121222112211221121211122121222111111111111111111111111", "positions_angstrom": [[5.124, 4.964, 9.859], [6.033, 1.217, 6.326], [3.886, 8.082, 8.642], [9.31, 6.225, 14.16], [3.538, 4.35, 9.878], [6.238, 2.589, 12.752], [9.775, 0.992, 10.137], [8.622, 3.137, 11.865], [4.447, 2.524, 8.052], [1.002, 2.716, 5.289], [0.52, 9.15, 11.607], [7.237, 1.595, 10.382], [8.086, 0.843, 8.011], [1.447, 7.99, 9.722], [3.244, 1.565, 8.582], [6.092, 9.52, 7.858], [10.062, 5.547, 12.767], [9.304, 9.105, 8.06], [6.905, 5.936, 6.054], [1.547, 9.244, 5.893], [5.449, 5.414, 8.305], [9.769, 4.477, 8.521], [0.288, 3.91, 7.421], [2.596, 6.413, 6.016], [4.088, 10.272, 12.853], [10.462, 9.365, 5.613], [5.834, 8.378, 12.563], [6.982, 0.121, 7.028], [1.626, 6.242, 11.434], [6.256, 3.928, 10.42], [2.14, 1.703, 5.904], [1.122, 3.626, 11.364], [3.792, 5.463, 15.852], [4.805, 9.402, 8.829], [7.857, 9.764, 5.96], [8.904, 3.165, 8.938], [5.055, 6.138, 10.926], [8.753, 5.523, 7.831], [1.642, 5.239, 5.418], [2.769, 3.364, 10.928], [5.622, 3.816, 6.153], [9.032, 7.354, 5.997], [8.516, 5.862, 6.267], [4.224, 10.353, 14.495], [4.952, 2.414, 6.502], [9.849, 0.862, 14.901], [9.152, 8.893, 6.425], [4.192, 6.049, 5.996], [2.104, 0.169, 5.352], [2.278, 7.878, 5.311], [9.487, 4.816, 5.406], [2.739, 1.922, 10.106], [8.91, 0.328, 13.668], [5.515, 5.344, 6.669], [2.284, 7.912, 8.393], [5.149, 9.636, 10.385], [2.138, 6.531, 7.571], [2.01, 1.713, 7.54], [8.475, 1.668, 9.339], [1.629, 7.987, 11.808], [0.382, 5.167, 11.417], [7.057, 2.888, 11.417], [3.814, 0.082, 8.42], [1.738, 9.137, 7.496], [10.243, 5.206, 9.913], [10.481, 10.315, 16.009], [1.801, 7.652, 13.412], [3.478, 3.654, 12.332], [4.628, 9.114, 11.834], [0.465, 4.179, 5.831], [3.65, 2.209, 5.554], [3.293, 8.181, 11.549], [7.289, 10.057, 23.645], [2.041, 3.046, 23.662], [7.711, 8.232, 19.548], [2.041, 10.051, 23.65], [4.485, 6.543, 23.711], [2.268, 8.295, 19.47], [5.914, 3.046, 22.171], [9.729, 3.05, 23.708], [7.289, 3.053, 23.638], [0.668, 10.051, 22.178], [9.73, 6.553, 23.702], [6.224, 6.588, 20.055], [8.519, 7.57, 13.817], [8.71, 3.095, 19.927], [3.458, 10.14, 19.841], [4.944, 10.075, 18.438], [7.425, 4.733, 19.582], [2.041, 6.553, 23.661], [4.485, 3.041, 23.706], [0.671, 3.052, 22.187], [2.114, 4.818, 19.598], [8.706, 10.011, 19.834], [10.054, 4.801, 21.893], [5.071, 6.792, 18.289], [2.077, 8.299, 21.698], [0.929, 10.038, 19.894], [6.16, 10.112, 20.068], [3.769, 8.424, 18.066], [7.326, 8.3, 21.693], [10.102, 2.973, 18.5], [10.052, 8.302, 21.887], [0.955, 6.62, 19.974], [2.08, 4.803, 21.705], [8.584, 8.301, 23.275], [3.333, 1.294, 23.284], [7.523, 1.285, 19.606], [2.933, 9.686, 15.31], [7.327, 4.809, 21.689], [2.377, 1.351, 19.515], [4.484, 10.043, 23.709], [5.906, 4.771, 18.243], [9.73, 10.051, 23.701], [8.58, 1.301, 23.272], [7.324, 1.302, 21.687], [1.035, 1.443, 17.95], [8.658, 6.367, 19.404], [10.053, 1.304, 21.888], [4.797, 1.294, 21.887], [3.411, 6.328, 19.375], [4.182, 5.224, 14.276], [4.803, 4.797, 21.896], [3.333, 8.293, 23.284], [6.156, 2.959, 20.0], [7.921, 3.647, 15.894], [8.581, 4.801, 23.276], [10.097, 10.034, 18.263], [5.915, 10.047, 22.176], [0.94, 2.972, 20.086], [6.069, 3.086, 15.946], [0.784, 4.635, 18.1], [2.077, 1.306, 21.699], [4.801, 8.295, 21.893], [8.631, 4.292, 17.644], [7.29, 6.552, 23.655], [8.99, 8.413, 17.906], [0.671, 6.552, 22.184], [5.92, 6.547, 22.181], [3.336, 4.794, 23.289], [4.974, 2.973, 17.878], [6.29, 8.435, 18.128], [6.17, 1.258, 18.053], [3.828, 1.43, 14.803], [5.678, 9.903, 15.002], [1.492, 7.977, 15.446], [1.059, 8.379, 17.812], [8.985, 1.289, 18.126], [5.04, 6.326, 16.398], [0.683, 1.507, 14.17], [4.793, 3.137, 14.092], [10.065, 1.74, 12.189], [2.085, 1.045, 16.002], [10.232, 6.577, 15.499], [3.689, 3.954, 16.528], [3.65, 6.048, 12.412], [10.17, 6.557, 17.847], [3.401, 3.19, 19.291], [0.101, 9.613, 9.518], [3.629, 1.124, 17.724], [9.119, 2.138, 15.607], [7.292, 9.184, 13.8], [2.456, 6.299, 16.082], [8.29, 5.027, 14.61]]}, "structure_after_r2SCAN": {"cell_angstrom": [10.5, 10.5, 29.0], "elements": "Si O O Si O O O O O O O O O O Si O O O O Si O Si O Si O O O Si O O Si O Si Si O O O O O Si O O Si Si Si Si Si O O O O O O Si Si O O O Si Si Si Si O O O O O O Si Si O O O O Hf O O Hf Hf O O Hf O O O O O Hf Hf O O Hf Hf O O Hf O O O O O Hf O O O Hf Hf Hf O O Hf O O O Hf O O O O O O O O Hf O Hf Hf Hf Hf O O O O O O O O Hf Hf Hf Hf O O O O Tm O O O O Tm Tm Tm O O Tm Tm O Tm O O Tm O O", "tags": "10011111001101001000000010101101100110010001010000011001001111001111100122122122222111111222112121112121222112121222112211221121211122121222111111111111111111111111", "positions_angstrom": [[5.138, 4.962, 9.834], [6.033, 1.217, 6.326], [3.886, 8.082, 8.642], [9.309, 6.318, 13.974], [3.537, 4.388, 9.803], [6.335, 2.604, 12.742], [9.818, 1.07, 10.05], [8.665, 3.227, 11.758], [4.447, 2.524, 8.052], [1.002, 2.716, 5.289], [0.562, 9.262, 11.533], [7.271, 1.589, 10.392], [8.086, 0.843, 8.011], [1.426, 8.004, 9.708], [3.244, 1.565, 8.582], [6.092, 9.52, 7.858], [10.098, 5.603, 12.656], [9.304, 9.105, 8.06], [6.905, 5.936, 6.054], [1.547, 9.244, 5.893], [5.449, 5.414, 8.305], [9.769, 4.477, 8.521], [0.288, 3.91, 7.421], [2.596, 6.413, 6.016], [4.147, 10.36, 12.715], [10.462, 9.365, 5.613], [5.73, 8.318, 12.579], [6.982, 0.121, 7.028], [1.671, 6.277, 11.327], [6.242, 3.898, 10.379], [2.14, 1.703, 5.904], [1.157, 3.674, 11.294], [3.753, 5.518, 15.698], [4.805, 9.402, 8.829], [7.857, 9.764, 5.96], [8.861, 3.194, 8.904], [5.109, 6.167, 10.855], [8.753, 5.523, 7.831], [1.642, 5.239, 5.418], [2.796, 3.407, 10.867], [5.622, 3.816, 6.153], [9.032, 7.354, 5.997], [8.516, 5.862, 6.267], [4.248, 10.439, 14.355], [4.952, 2.414, 6.502], [9.897, 0.925, 14.719], [9.152, 8.893, 6.425], [4.192, 6.049, 5.996], [2.104, 0.169, 5.352], [2.278, 7.878, 5.311], [9.487, 4.816, 5.406], [2.74, 1.938, 10.092], [8.918, 0.416, 13.519], [5.515, 5.344, 6.669], [2.284, 7.912, 8.393], [5.258, 9.649, 10.351], [2.138, 6.531, 7.571], [2.01, 1.713, 7.54], [8.472, 1.694, 9.314], [1.652, 8.059, 11.648], [0.436, 5.215, 11.338], [7.098, 2.917, 11.381], [3.814, 0.082, 8.42], [1.738, 9.137, 7.496], [10.269, 5.233, 9.862], [10.517, 10.352, 15.786], [1.894, 7.712, 13.247], [3.539, 3.677, 12.236], [4.642, 9.142, 11.761], [0.465, 4.179, 5.831], [3.65, 2.209, 5.554], [3.302, 8.288, 11.362], [7.337, 10.084, 23.328], [2.09, 3.073, 23.345], [7.739, 8.283, 19.243], [2.09, 10.077, 23.333], [4.533, 6.57, 23.394], [2.321, 8.326, 19.18], [5.962, 3.073, 21.854], [9.777, 3.077, 23.391], [7.337, 3.08, 23.321], [0.717, 10.078, 21.861], [9.779, 6.58, 23.385], [6.271, 6.639, 19.755], [8.572, 7.675, 13.556], [8.741, 3.129, 19.614], [3.518, 10.166, 19.555], [4.985, 10.105, 18.127], [7.481, 4.79, 19.275], [2.089, 6.58, 23.344], [4.533, 3.068, 23.389], [0.719, 3.079, 21.87], [2.166, 4.839, 19.288], [8.762, 10.046, 19.561], [10.102, 4.828, 21.576], [5.108, 6.842, 18.018], [2.126, 8.325, 21.381], [0.988, 10.08, 19.615], [6.218, 10.118, 19.751], [3.803, 8.459, 17.779], [7.374, 8.327, 21.376], [10.14, 3.003, 18.201], [10.1, 8.329, 21.57], [0.991, 6.64, 19.65], [2.129, 4.83, 21.388], [8.632, 8.328, 22.958], [3.381, 1.32, 22.966], [7.574, 1.304, 19.296], [2.942, 9.778, 15.119], [7.375, 4.835, 21.372], [2.427, 1.376, 19.243], [4.532, 10.07, 23.392], [5.947, 4.836, 17.971], [9.778, 10.078, 23.384], [8.628, 1.328, 22.955], [7.372, 1.328, 21.37], [1.066, 1.475, 17.696], [8.696, 6.416, 19.145], [10.101, 1.331, 21.571], [4.846, 1.321, 21.57], [3.452, 6.362, 19.095], [4.096, 5.274, 14.13], [4.851, 4.824, 21.579], [3.381, 8.32, 22.967], [6.189, 2.986, 19.667], [7.97, 3.723, 15.638], [8.629, 4.828, 22.958], [10.138, 10.057, 18.008], [5.963, 10.074, 21.859], [0.969, 3.007, 19.783], [6.14, 3.151, 15.779], [0.835, 4.636, 17.796], [2.125, 1.333, 21.382], [4.849, 8.322, 21.576], [8.684, 4.38, 17.364], [7.339, 6.579, 23.337], [9.027, 8.448, 17.625], [0.72, 6.578, 21.867], [5.968, 6.574, 21.864], [3.384, 4.821, 22.972], [5.044, 3.004, 17.683], [6.331, 8.47, 17.808], [6.221, 1.273, 17.762], [3.869, 1.509, 14.637], [5.676, 9.991, 14.925], [1.506, 8.076, 15.272], [1.091, 8.435, 17.55], [9.022, 1.308, 17.832], [5.045, 6.382, 16.136], [0.739, 1.542, 13.976], [4.824, 3.235, 13.99], [10.145, 1.854, 12.053], [2.114, 1.164, 15.792], [10.238, 6.652, 15.285], [3.704, 3.996, 16.341], [3.686, 6.186, 12.321], [10.215, 6.564, 17.617], [3.447, 3.221, 19.065], [0.15, 9.705, 9.437], [3.67, 1.184, 17.48], [9.256, 2.264, 15.402], [7.282, 9.255, 13.68], [2.431, 6.366, 15.968], [8.233, 5.167, 14.397]]}, "notes_on_the_results": {"known_limit": "Where our DFT code holds a lanthanide's 4f shell in the core, it uses pslibrary's PAW files with an added f projector. That projector was set by agreement with VASP, so a repeat in VASP isn't wholly independent. "}, "run_times": ["melt and quench of 2 cells with the learned potential PET-MAD, 64 runs (164 atoms): 2,026 to 4,630 s each on 4 vCPUs (AMD EPYC, Intel Xeon).", "r²SCAN relaxation in our DFT code, 127 runs (164 atoms): 117 to 1,345 s each on 16 vCPUs (AMD EPYC, Intel Xeon).", "HSE06 single point in our DFT code, 4 runs (164 atoms): 503 to 930 s each on 16 vCPUs (AMD EPYC, Intel Xeon)."]}